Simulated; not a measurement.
{"formula": "GdPd2Ge2", "space_group": "I4/mmm", "property": "Mössbauer parameters", "of": {"nucleus": "155Gd"}, "method": {"name": "r²SCAN", "program": "dft", "known_error": "In our tests its isomer shifts missed 17 measured ones by 0.02 mm/s on average, of a range of 0.7."}, "notes": ["The parameters are for atoms at rest. Velocities are for the γ ray of 86.5 keV. The coupling is eQVzz, for the ground level's tabulated quadrupole moment Q of +1270 mb (Stone, IAEA, INDC(NDS)-0833, 2021).", "The isomer shift is against a source in SmPd₃, from the density at the nucleus by a straight line that is fitted to the measured shifts of 17 sites. Thirteen of those sites are in closely related silicides, and none is in an oxide. In our tests on three metals, Vzz was 0.4 to 1.6 times the measured one.", "Spin–orbit coupling is left out, which can move the gradients at and beside Gd. In our tests it moved some heavy elements' by next to nothing, and Bi's in Bi₂Se₃ by over half.", "The gradients are those of the magnetic state, whose order, uneven filling of the orbitals or slight distortion can give a site a gradient or an asymmetry that the structure's symmetry forbids.", "The remaining notes are on the crystal's structure and ground state.", "r²SCAN can choose the wrong magnetic order in a metal."], "structure": {"cell": {"a": 4.258, "c": 10.14}, "sites": [["Gd", "2a", 0, 0, 0], ["Pd", "4d", 0, 0.5, 0.25], ["Ge", "4e", 0, 0, 0.3799]], "relaxed_in": "r²SCAN", "starting_structure": "a calculated one from the Materials Project"}, "values": {"sites": {"Gd": {"isomer_shift_mm_per_s": 0.61, "quadrupole_coupling_mm_per_s": -0.47, "Vzz_1e21_V_per_m2": -1.07, "asymmetry": 0.04, "Vzz_axis": "along c"}}}, "ground_state": {"method": "r²SCAN", "program": "dft", "energy_above_hull_meV_per_atom": 0, "magnetic_order": "antiferromagnetic"}, "notes_on_the_results": {"notes": ["No hyperfine field is given, since in our tests at Eu and Gd its contact part was 3 to 8 times the whole measured field."]}, "run_times": {"this_property": ["r²SCAN single point with electric field gradients, 2 runs (10 atoms, spin-polarised): 2.2 min (1,152 k-points) and 3.8 min (2,304 k-points) on 16 vCPUs (AMD EPYC)."]}}